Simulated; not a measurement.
{"material": "amorphous SiO₂/largely crystalline HfO₂ with an oxide layer of 50% Ca and 50% Mg, at 10.9×10¹⁴ cations/cm²", "family": "thinner and thicker dipole layers between amorphous silica and largely crystalline hafnia", "design": {"dopant": "Ca", "codopant": "Mg", "share": 50, "cations": 12}, "added_cations_1e14_per_cm2": {"Ca": 5.44, "Mg": 5.44}, "method": "Learned potentials made this structure. NEP89 quenched the two films, and PET-MAD relaxed them, and then, with every mass set to 25 u, melted the middle of the stack at 5000 K, held it at 3200 K for 4.5 ps, cooled it to 1400 K in 9 ps and then to 100 K, and relaxed it. r²SCAN at 500 eV (PAW, Γ point, dipole correction) then relaxed it for up to 12 steps, towards 0.12 eV/Å. Atoms tagged 0 stayed where the potentials put them, and those tagged 2 moved as one body. The undoped stacks' and crystalline oxides' values were calculated beforehand in the DFT code, with the same PAW files. A threshold shift is the vacuum step of a blank, which is the same stack with a layer of HfO₂, less this stack's. The blank's layer has as many cations as this one. What HSE06 adds to the blank is taken from a blank with eight. No cell was tested for whether bonds still join the silica to the hafnia.", "check_against_measurements": "At this dose the method failed its check. With La, Al and Y, mean shifts from the blank were 0.37 V off, where predicting no shift gives 0.29, though the three came out in the measured order. From the stack with no layer, which wasn't the check's zero, they were 0.20 V off. The measured values were interpolated or scaled from other doses, and the other elements and quantities are unchecked at this one. No measured shift was compared for Ca. Measured with Mg alone, in other stacks: −0.2 V (Ritzenthaler et al., ICICDT 2015) and −0.5 V (Sato et al., VLSI Symposium 2008), both at unknown doses.", "limits": "There is no silicon channel, gate metal or fixed charge, and the layer was put at the interface by hand. The potentials have no explicit long-range electrostatics. PET-MAD's energies favour large dipoles more than r²SCAN's do, so it probably exaggerates differences between layers. The slab's free faces can set its gap. The melt's height is fixed by an assumed volume for each oxide, which the added thickness mostly repeats.", "note": "This is one small glass. Its step scatters from glass to glass by 0.6 to 1.2 V, depending on the layer, so only the mean of many is a prediction. A state's shares are as the DFT code divides it among the atoms, and another division would give other shares.", "zero_of_the_shifts": "The blank only adds HfO₂ to HfO₂, which should shift nothing, yet its vacuum step lies 0.41 ± 0.05 V from that of the stack with no layer, for an unknown cause. So the zero of these shifts is unsure by about that much, and those from the blank were mostly more negative than the measured ones.", "threshold_shift_of_all_cells_V": {"mean": -1.0, "standard_error": 0.08, "cells": 127, "mean_from_the_stack_with_no_layer": -0.579}, "r2SCAN": {"vacuum_step_hafnia_less_silica_eV": -0.763, "slab_gap_eV": 3.893, "highest_filled_state_shares": {"O": 0.95, "Si": 0.0, "Hf": 0.03, "Ca": 0.01, "Mg": 0.01}, "lowest_empty_state_shares": {"O": 0.43, "Si": 0.0, "Hf": 0.56, "Ca": 0.01, "Mg": 0.0}, "threshold_shift_V": 0.019, "largest_force_left_eV_per_angstrom": 0.25, "dopants": {"Ca": {"effective_coordination_number": 4.68, "oxygen_bond_angstrom": 2.335, "share_of_its_oxygens_on_Si": 0.59, "share_of_its_oxygens_on_Hf": 0.48}, "Mg": {"effective_coordination_number": 4.23, "oxygen_bond_angstrom": 2.015, "share_of_its_oxygens_on_Si": 0.45, "share_of_its_oxygens_on_Hf": 0.64}}, "Si_O_Si_bridges": 38, "oxygens_on_one_Si": 20, "O_O_bonds": 0}, "structure_from_the_learned_potentials": {"cell_angstrom": [10.5, 10.5, 29.0], "elements": "O O O Si O Si O Si O O O Si Si O Si O Si O O Si O O O Si Si O O O Si Si O Si O Si O Si O Si O Si O O Si O Si O O O O Si O O O O O O O O O O Si O Si O Si O O O O O Si O Hf Hf O Hf O O O O O O Hf O Hf Hf O Hf O Hf O O O O O Hf Hf Hf O O Hf O Hf O O O O Hf Hf O O O Hf O O O Hf O O Hf O O O Hf O O O O O O Hf O Hf O O O Hf O O Hf O O Hf O Ca Ca O Mg Ca Ca Mg O O Ca O Ca O Mg O O Mg Mg O O O Mg O O", "tags": "111010011010001111101001000000111001010101100100101101010011110010001110222112122122121111221112111212121121212122121122212221212111212212121221111111111111111111111111", "positions_angstrom": [[2.685, 5.907, 9.938], [0.855, 1.332, 9.254], [5.492, 9.461, 12.307], [3.048, 6.274, 8.435], [5.694, 5.574, 9.697], [3.704, 4.766, 5.969], [3.866, 1.414, 7.48], [1.825, 8.324, 14.27], [10.181, 7.931, 12.011], [5.513, 8.206, 5.355], [6.94, 5.095, 12.091], [8.765, 9.824, 6.288], [5.03, 0.634, 8.297], [2.208, 0.648, 5.531], [3.223, 0.963, 16.941], [0.67, 9.15, 15.014], [5.623, 7.049, 9.009], [10.016, 0.006, 11.809], [8.567, 1.54, 9.82], [8.962, 6.721, 6.479], [4.847, 3.646, 14.717], [8.94, 5.704, 7.758], [10.147, 10.12, 5.443], [2.499, 4.768, 11.057], [7.987, 1.631, 8.274], [7.657, 6.452, 5.508], [0.04, 3.918, 8.916], [5.44, 9.821, 7.405], [5.764, 9.775, 5.798], [8.961, 4.293, 8.555], [2.181, 1.369, 15.775], [6.677, 8.725, 11.499], [10.495, 2.758, 11.372], [3.611, 1.467, 5.88], [2.461, 5.691, 5.367], [6.542, 6.368, 16.909], [8.666, 0.412, 7.477], [8.954, 0.136, 10.569], [1.766, 6.825, 7.613], [0.69, 10.228, 9.046], [6.324, 6.992, 7.552], [8.097, 4.55, 9.895], [0.366, 3.842, 12.569], [6.371, 1.542, 8.347], [6.106, 6.777, 5.947], [1.428, 6.758, 14.113], [8.414, 3.063, 7.625], [5.112, 5.533, 5.544], [4.741, 0.366, 9.846], [1.471, 6.856, 6.004], [6.25, 8.095, 10.053], [9.679, 9.722, 9.43], [4.819, 0.511, 5.203], [1.55, 3.344, 13.567], [8.879, 8.308, 6.884], [5.98, 3.06, 10.683], [3.632, 4.993, 7.59], [3.628, 3.132, 5.557], [2.284, 3.337, 10.228], [10.089, 1.834, 14.418], [0.572, 9.195, 11.72], [7.618, 7.775, 12.319], [1.202, 9.896, 5.95], [1.726, 8.403, 5.47], [6.563, 4.552, 10.655], [1.096, 9.805, 7.554], [4.09, 7.516, 8.633], [7.354, 10.024, 5.471], [7.478, 10.14, 11.014], [1.826, 9.175, 12.753], [0.772, 2.828, 9.929], [10.402, 6.494, 5.737], [4.016, 9.442, 23.363], [9.272, 9.437, 23.375], [5.162, 0.688, 23.797], [2.522, 9.587, 19.587], [0.858, 2.615, 17.742], [0.236, 2.436, 21.978], [4.655, 0.599, 16.304], [5.488, 5.94, 21.978], [5.158, 4.191, 23.792], [5.305, 6.016, 17.873], [4.012, 5.938, 23.362], [8.018, 2.437, 21.792], [4.73, 6.127, 19.706], [1.354, 0.688, 22.26], [4.01, 8.19, 19.362], [7.858, 1.223, 17.956], [8.805, 3.148, 18.555], [8.826, 4.799, 17.419], [0.239, 9.438, 21.98], [8.014, 5.94, 21.791], [1.265, 0.647, 20.142], [9.241, 0.772, 19.347], [0.972, 4.05, 20.194], [1.348, 7.687, 22.257], [5.933, 1.312, 11.595], [8.448, 8.52, 16.571], [6.326, 7.601, 20.191], [2.722, 0.693, 23.736], [0.872, 2.889, 15.565], [10.416, 7.683, 23.79], [1.136, 5.953, 19.594], [5.158, 7.689, 23.794], [1.22, 7.924, 20.131], [6.492, 0.776, 20.168], [7.976, 0.689, 23.754], [4.995, 2.223, 19.654], [4.013, 2.438, 23.365], [4.223, 1.396, 12.454], [2.761, 5.935, 21.774], [7.055, 4.965, 16.25], [1.35, 4.186, 22.258], [2.767, 9.449, 21.775], [5.266, 4.2, 20.136], [5.494, 9.441, 21.983], [8.385, 1.006, 14.672], [7.183, 1.697, 13.108], [2.719, 4.19, 23.731], [9.27, 2.434, 23.375], [0.233, 5.936, 21.975], [9.102, 7.181, 15.237], [7.973, 7.689, 23.748], [6.604, 4.189, 22.274], [10.415, 4.185, 23.793], [2.903, 5.519, 18.891], [2.766, 2.436, 21.774], [0.987, 5.074, 11.635], [2.719, 7.69, 23.726], [7.371, 2.093, 15.956], [5.732, 9.414, 19.544], [10.409, 5.741, 18.193], [9.268, 5.935, 23.374], [6.154, 2.364, 18.136], [7.972, 4.188, 23.748], [8.022, 9.446, 21.792], [0.041, 2.286, 19.476], [10.42, 0.686, 23.795], [4.137, 0.27, 19.69], [6.608, 0.69, 22.278], [3.564, 4.683, 12.23], [5.492, 2.439, 21.984], [6.603, 7.69, 22.275], [7.908, 6.737, 17.778], [3.486, 9.976, 11.457], [5.328, 9.336, 14.855], [7.068, 9.708, 18.062], [0.544, 10.06, 16.682], [9.486, 9.14, 19.854], [7.048, 4.031, 14.072], [2.479, 3.902, 17.78], [2.124, 4.424, 15.976], [3.569, 2.27, 17.986], [3.395, 5.66, 14.58], [7.872, 9.553, 14.692], [9.016, 6.054, 11.569], [9.63, 4.615, 13.258], [10.398, 5.822, 14.795], [6.322, 7.669, 16.013], [10.011, 8.71, 17.762], [8.972, 8.303, 13.645], [3.607, 3.004, 13.333], [3.384, 8.286, 14.682], [2.356, 10.236, 17.669], [9.831, 4.265, 15.879], [5.454, 2.53, 16.24], [1.469, 9.466, 10.296], [9.117, 0.316, 16.584]]}, "structure_after_r2SCAN": {"cell_angstrom": [10.5, 10.5, 29.0], "elements": "O O O Si O Si O Si O O O Si Si O Si O Si O O Si O O O Si Si O O O Si Si O Si O Si O Si O Si O Si O O Si O Si O O O O Si O O O O O O O O O O Si O Si O Si O O O O O Si O Hf Hf O Hf O O O O O O Hf O Hf Hf O Hf O Hf O O O O O Hf Hf Hf O O Hf O Hf O O O O Hf Hf O O O Hf O O O Hf O O Hf O O O Hf O O O O O O Hf O Hf O O O Hf O O Hf O O Hf O Ca Ca O Mg Ca Ca Mg O O Ca O Ca O Mg O O Mg Mg O O O Mg O O", "tags": "111010011010001111101001000000111001010101100100101101010011110010001110222112122122121111221112111212121121212122121122212221212111212212121221111111111111111111111111", "positions_angstrom": [[2.654, 5.901, 9.928], [0.804, 1.333, 9.207], [5.411, 9.411, 12.294], [3.048, 6.274, 8.435], [5.671, 5.562, 9.668], [3.704, 4.766, 5.969], [3.866, 1.414, 7.48], [1.588, 8.345, 14.217], [10.113, 7.932, 11.916], [5.513, 8.206, 5.355], [6.865, 5.082, 12.068], [8.765, 9.824, 6.288], [5.03, 0.634, 8.297], [2.208, 0.648, 5.531], [2.825, 0.99, 16.82], [0.305, 9.158, 14.806], [5.624, 7.047, 9.011], [9.974, 0.011, 11.776], [8.531, 1.536, 9.821], [8.962, 6.721, 6.479], [4.502, 3.658, 14.691], [8.94, 5.704, 7.758], [10.147, 10.12, 5.443], [2.428, 4.749, 11.026], [7.987, 1.631, 8.274], [7.657, 6.452, 5.508], [0.04, 3.918, 8.916], [5.44, 9.821, 7.405], [5.764, 9.775, 5.798], [8.961, 4.293, 8.555], [1.748, 1.352, 15.672], [6.651, 8.713, 11.534], [10.429, 2.731, 11.318], [3.611, 1.467, 5.88], [2.461, 5.691, 5.367], [6.112, 6.376, 16.816], [8.666, 0.412, 7.477], [8.897, 0.128, 10.559], [1.766, 6.825, 7.613], [0.63, 10.233, 9.022], [6.324, 6.992, 7.552], [8.07, 4.529, 9.887], [0.266, 3.803, 12.526], [6.371, 1.542, 8.347], [6.106, 6.777, 5.947], [1.172, 6.796, 14.058], [8.414, 3.063, 7.625], [5.112, 5.533, 5.544], [4.706, 0.328, 9.826], [1.471, 6.856, 6.004], [6.278, 8.066, 10.07], [9.622, 9.72, 9.412], [4.819, 0.511, 5.203], [1.421, 3.255, 13.525], [8.879, 8.308, 6.884], [5.898, 3.06, 10.632], [3.632, 4.993, 7.59], [3.628, 3.132, 5.557], [2.258, 3.307, 10.214], [9.767, 1.911, 14.102], [0.501, 9.195, 11.659], [7.605, 7.819, 12.404], [1.202, 9.896, 5.95], [1.726, 8.403, 5.47], [6.525, 4.533, 10.623], [1.096, 9.805, 7.554], [4.09, 7.516, 8.633], [7.354, 10.024, 5.471], [7.422, 10.144, 11.026], [1.742, 9.173, 12.708], [0.742, 2.811, 9.908], [10.402, 6.494, 5.737], [3.52, 9.524, 23.219], [8.777, 9.519, 23.232], [4.667, 0.771, 23.653], [2.096, 9.651, 19.462], [0.518, 2.708, 17.646], [-0.26, 2.519, 21.835], [4.254, 0.61, 16.193], [4.992, 6.023, 21.834], [4.663, 4.274, 23.649], [4.834, 6.092, 17.729], [3.516, 6.02, 23.219], [7.523, 2.519, 21.648], [4.286, 6.212, 19.581], [0.858, 0.771, 22.117], [3.572, 8.258, 19.231], [7.531, 1.323, 17.82], [8.424, 3.236, 18.468], [8.43, 4.835, 17.31], [-0.257, 9.521, 21.836], [7.518, 6.023, 21.648], [0.823, 0.702, 19.998], [8.798, 0.882, 19.301], [0.478, 4.16, 20.06], [0.853, 7.77, 22.113], [5.806, 1.305, 11.528], [8.084, 8.376, 16.487], [5.878, 7.69, 20.039], [2.227, 0.776, 23.592], [0.423, 2.84, 15.433], [9.92, 7.765, 23.647], [0.702, 6.036, 19.421], [4.662, 7.771, 23.65], [0.75, 7.998, 19.983], [6.035, 0.834, 20.042], [7.481, 0.771, 23.61], [4.594, 2.293, 19.489], [3.517, 2.52, 23.221], [4.088, 1.342, 12.38], [2.266, 6.017, 21.63], [6.645, 4.977, 16.189], [0.854, 4.269, 22.114], [2.272, 9.532, 21.632], [4.858, 4.28, 19.987], [4.998, 9.524, 21.84], [8.146, 1.032, 14.62], [6.967, 1.712, 13.062], [2.223, 4.272, 23.588], [8.775, 2.517, 23.231], [-0.262, 6.018, 21.831], [8.892, 7.066, 15.266], [7.477, 7.772, 23.605], [6.108, 4.272, 22.13], [9.92, 4.268, 23.649], [2.473, 5.575, 18.76], [2.27, 2.519, 21.631], [0.915, 5.032, 11.591], [2.224, 7.773, 23.582], [6.955, 2.064, 15.804], [5.314, 9.503, 19.367], [10.05, 5.841, 17.946], [8.772, 6.017, 23.23], [5.806, 2.434, 18.022], [7.477, 4.27, 23.604], [7.527, 9.529, 21.649], [-0.345, 2.362, 19.345], [9.924, 0.768, 23.652], [3.7, 0.35, 19.539], [6.112, 0.772, 22.134], [3.464, 4.672, 12.222], [4.997, 2.521, 21.841], [6.107, 7.772, 22.131], [7.451, 6.746, 17.738], [3.426, 9.893, 11.395], [5.025, 9.391, 14.795], [6.728, 9.803, 17.918], [0.204, 10.135, 16.496], [9.053, 9.278, 19.725], [6.81, 4.009, 14.062], [2.066, 3.994, 17.593], [1.522, 4.55, 15.813], [3.2, 2.341, 17.795], [3.081, 5.59, 14.464], [7.779, 9.554, 14.754], [8.934, 6.052, 11.638], [9.586, 4.611, 13.252], [10.326, 5.738, 14.962], [5.993, 7.666, 15.88], [9.597, 8.884, 17.604], [9.048, 8.328, 13.722], [3.41, 2.929, 13.257], [3.099, 8.335, 14.758], [1.968, 10.264, 17.545], [9.32, 4.142, 15.784], [5.074, 2.519, 16.156], [1.418, 9.462, 10.254], [9.046, 0.816, 16.51]]}, "run_times": ["melt and quench of 2 cells with the learned potential PET-MAD, 64 runs (168 atoms): 3,122 to 6,261 s each on 4 vCPUs (AMD EPYC, Intel Xeon).", "r²SCAN relaxation, 127 runs (168 atoms): 114 to 1,164 s each on 16 vCPUs (AMD EPYC, Intel Xeon).", "HSE06 single point, 4 runs (168 atoms): 612 to 856 s each on 16 vCPUs (AMD EPYC, Intel Xeon)."]}